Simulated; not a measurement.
{"formula": "NaYbP2S6", "space_group": "P-1", "property": "formation and cohesive energy", "units": {"formation energy": "eV per atom", "cohesive energy": "eV per atom"}, "notes": ["The measured volume is a single paper's, mostly at room temperature, and other papers' can differ from it by 1 or 2%.", "These energies are for 0 K, without zero-point motion, and without spin–orbit coupling unless their method names it.", "The starting structure is a measured one from the Crystallography Open Database, with 20 atoms in the primitive cell.", "Each ground state has the lowest of a few collinear magnetic orders, which needn't be the real crystal's.", "A method without structure_from relaxed the crystal itself. Its time sums all of its runs on this crystal, with any search of magnetic orders. A method with structure_from starts from that ground state, whose runs its time leaves out, and so does one with relaxed_again_from, which then relaxes the crystal by its own method. Runs on elements and free atoms, which many crystals share, are mostly left out too. Machines differ, so like runs' times can differ severalfold. K-points are counted before symmetry."], "notes_on_several_methods": [{"methods": ["LDA", "BLYP", "PBE", "PBEsol", "revPBE", "RPBE", "BEEF-vdW", "optB86b-vdW", "optB88-vdW", "PBE+D3", "rev-vdW-DF2", "revPBE+D3", "rVV10", "vdW-DF-cx", "vdW-DF2", "vdW-DF3-opt2", "MS2", "r²SCAN", "r²SCAN+D3", "r²SCAN+D4", "r²SCAN+rVV10", "SCAN", "r²SCAN+rVV10, corrected for spin–orbit coupling", "r²SCAN, corrected for spin–orbit coupling"], "note": "The ground state's runs didn't search the filling of the open d or f shell, so a state of lower energy, perhaps with a gap, may have been missed."}, {"methods": ["r²SCAN", "r²SCAN+D3", "r²SCAN+D4", "r²SCAN+rVV10", "r²SCAN+rVV10, corrected for spin–orbit coupling", "r²SCAN, corrected for spin–orbit coupling"], "note": "r²SCAN binds trivalent Yb too weakly, by about 0.6 eV for each Yb atom beyond its usual error, and a compound of divalent Yb too weakly as well, in our tests against measurement. It also puts Yb's filled 4f levels too high, which narrows the gap of a compound of divalent Yb or closes it."}], "calculated": {"the local density approximation": [{"method": "LDA", "program": "our DFT code", "notes": ["Its PAW files were made for PBE, and in tests two programs' LDA formation energies typically differed by 0.01 eV per atom, and by 0.02 in oxides."], "values": {"formation energy": -0.849}, "volume_above_measured_percent": -5.7, "magnetic_order": "ferromagnetic, undecided", "vCPU_hours": 14, "longest_run": "Our DFT code, LDA single point (40 atoms, 48 k-points, spin-polarised, light settings): 12 min on 16 vCPUs (Intel Xeon)"}], "GGAs": [{"method": "BLYP", "program": "our DFT code", "values": {"formation energy": -0.794}, "volume_above_measured_percent": 18.6, "magnetic_order": "ferromagnetic, undecided", "vCPU_hours": 19, "longest_run": "Our DFT code, BLYP relaxation (20 atoms, 90 k-points, spin-polarised, 20 steps): 24 min on 16 vCPUs (Intel Xeon)"}, {"method": "PBE", "program": "VASP 6.6.1", "values": {"formation energy": -0.8}, "volume_above_measured_percent": 7.4, "magnetic_order": "ferromagnetic, undecided"}, {"method": "PBE", "program": "our DFT code", "values": {"formation energy": -0.801}, "volume_above_measured_percent": 7.7, "magnetic_order": "ferromagnetic", "vCPU_hours": 19, "longest_run": "Our DFT code, PBE relaxation (20 atoms, 90 k-points, spin-polarised, 10 steps): 16 min on 16 vCPUs (Intel Xeon)"}, {"method": "PBEsol", "program": "our DFT code", "values": {"formation energy": -0.829}, "volume_above_measured_percent": -0.4, "magnetic_order": "ferromagnetic, undecided", "vCPU_hours": 13, "longest_run": "Our DFT code, PBEsol single point (40 atoms, 108 k-points, spin-polarised): 4.8 min on 16 vCPUs (Intel Xeon)"}, {"method": "PBEsol", "program": "VASP 6.6.1", "values": {"formation energy": -0.829}, "volume_above_measured_percent": 0.0, "magnetic_order": "ferromagnetic, undecided"}, {"method": "revPBE", "program": "our DFT code", "values": {"formation energy": -0.75}, "volume_above_measured_percent": 15.2, "magnetic_order": "ferromagnetic, undecided", "vCPU_hours": 15, "longest_run": "Our DFT code, revPBE relaxation (20 atoms, 90 k-points, spin-polarised, 11 steps): 11 min on 16 vCPUs (Intel Xeon)"}, {"method": "RPBE", "program": "our DFT code", "values": {"formation energy": -0.746}, "volume_above_measured_percent": 17.4, "magnetic_order": "ferromagnetic, undecided", "vCPU_hours": 30, "longest_run": "Our DFT code, RPBE relaxation (20 atoms, 90 k-points, spin-polarised, 12 steps): 10 min on 16 vCPUs (Intel Xeon)"}], "GGAs with dispersion forces": [{"method": "BEEF-vdW", "program": "VASP 6.6.1", "values": {"formation energy": -0.82}, "volume_above_measured_percent": 8.7, "magnetic_order": "ferromagnetic, undecided"}, {"method": "optB86b-vdW", "program": "VASP 6.6.1", "values": {"formation energy": -0.854}, "volume_above_measured_percent": -0.3, "magnetic_order": "ferromagnetic, undecided"}, {"method": "optB88-vdW", "program": "VASP 6.6.1", "values": {"formation energy": -0.868}, "volume_above_measured_percent": 2.4, "magnetic_order": "ferromagnetic, undecided"}, {"method": "PBE+D3", "program": "our DFT code", "values": {"formation energy": -0.856}, "volume_above_measured_percent": -1.8, "magnetic_order": "ferromagnetic, undecided", "vCPU_hours": 21, "longest_run": "Our DFT code, PBE+D3 relaxation (20 atoms, 90 k-points, spin-polarised, 9 steps): 14 min on 16 vCPUs (Intel Xeon)"}, {"method": "rev-vdW-DF2", "program": "VASP 6.6.1", "values": {"formation energy": -0.846}, "volume_above_measured_percent": 1.4, "magnetic_order": "ferromagnetic, undecided"}, {"method": "revPBE+D3", "program": "our DFT code", "values": {"formation energy": -0.881}, "volume_above_measured_percent": -4.7, "magnetic_order": "ferromagnetic, undecided", "vCPU_hours": 27, "longest_run": "Our DFT code, revPBE+D3 single point (40 atoms, 112 k-points, spin-polarised): 10 min on 32 vCPUs (Intel Xeon)"}, {"method": "rVV10", "program": "VASP 6.6.1", "values": {"formation energy": -0.844}, "volume_above_measured_percent": 3.6, "magnetic_order": "ferromagnetic, undecided"}, {"method": "vdW-DF-cx", "program": "VASP 6.6.1", "values": {"formation energy": -0.852}, "volume_above_measured_percent": -0.4, "magnetic_order": "ferromagnetic, undecided"}, {"method": "vdW-DF2", "program": "VASP 6.6.1", "values": {"formation energy": -0.857}, "volume_above_measured_percent": 12.2, "magnetic_order": "ferromagnetic, undecided"}, {"method": "vdW-DF3-opt2", "program": "VASP 6.6.1", "values": {"formation energy": -0.847}, "volume_above_measured_percent": 0.1, "magnetic_order": "ferromagnetic, undecided"}], "meta-GGAs": [{"method": "MS2", "program": "VASP 6.6.1", "values": {"formation energy": -0.926}, "volume_above_measured_percent": 3.1, "magnetic_order": "antiferromagnetic, undecided"}, {"method": "r²SCAN", "program": "our DFT code", "values": {"formation energy": -0.979, "cohesive energy": 3.74}, "volume_above_measured_percent": 3.6, "magnetic_order": "ferromagnetic, undecided", "vCPU_hours": 101, "longest_run": "Our DFT code, r²SCAN relaxation (20 atoms, 90 k-points, spin-polarised, 9 steps): 31 min on 16 vCPUs (Intel Xeon)"}, {"method": "r²SCAN", "program": "VASP 6.6.1", "values": {"formation energy": -0.983, "cohesive energy": 3.73}, "volume_above_measured_percent": 3.5, "magnetic_order": "ferromagnetic, undecided"}, {"method": "r²SCAN+D3", "program": "our DFT code", "values": {"formation energy": -0.999}, "volume_above_measured_percent": -0.2, "magnetic_order": "ferromagnetic, undecided", "vCPU_hours": 82, "longest_run": "Our DFT code, r²SCAN+D3 relaxation (20 atoms, 90 k-points, spin-polarised, 10 steps): 32 min on 16 vCPUs (Intel Xeon)"}, {"method": "r²SCAN+D4", "program": "our DFT code", "values": {"formation energy": -0.989}, "volume_above_measured_percent": 1.0, "magnetic_order": "ferromagnetic, undecided", "vCPU_hours": 71, "longest_run": "Our DFT code, r²SCAN+D4 relaxation (20 atoms, 90 k-points, spin-polarised, 10 steps): 28 min on 16 vCPUs (Intel Xeon)"}, {"method": "r²SCAN+rVV10", "program": "our DFT code", "values": {"formation energy": -0.991, "cohesive energy": 3.88}, "volume_above_measured_percent": 0.4, "magnetic_order": "ferromagnetic, undecided", "vCPU_hours": 78, "longest_run": "Our DFT code, r²SCAN+rVV10 relaxation (20 atoms, 90 k-points, spin-polarised, 10 steps): 22 min on 16 vCPUs (Intel Xeon)"}, {"method": "SCAN", "program": "VASP 6.6.1", "values": {"formation energy": -0.973}, "volume_above_measured_percent": 2.1, "magnetic_order": "antiferromagnetic, undecided"}, {"method": "r²SCAN+rVV10, corrected for spin–orbit coupling", "program": "our DFT code", "structure_from": "r²SCAN+rVV10", "spin_orbit_shift_from": {"formation energy": "r²SCAN+rVV10+SOC in our DFT code"}, "values": {"formation energy": -0.998}, "vCPU_hours": 8.0, "longest_run": "Our DFT code, r²SCAN+rVV10+SOC single point with density of states (20 atoms, 48 k-points, 384-point k-mesh for the density of states): 30 min on 16 vCPUs (AMD EPYC)"}, {"method": "r²SCAN, corrected for spin–orbit coupling", "program": "our DFT code", "structure_from": "r²SCAN", "spin_orbit_shift_from": {"formation energy": "r²SCAN+SOC in our DFT code"}, "values": {"formation energy": -0.988}, "vCPU_hours": 17, "longest_run": "Our DFT code, r²SCAN+SOC single point with density of states (20 atoms, 48 k-points, 384-point k-mesh for the density of states): 64 min on 16 vCPUs (Intel Xeon)"}], "hybrid functionals": [{"method": "HSE06", "program": "our DFT code", "values": {"formation energy": -0.934}, "volume_above_measured_percent": 3.6, "magnetic_order": "ferromagnetic, undecided", "vCPU_hours": 699, "longest_run": "Our DFT code, HSE06 relaxation (40 atoms, 8 k-points, spin-polarised, 6 steps): 5.6 h on 32 vCPUs (Intel Xeon)"}, {"method": "HSE06+D3", "program": "our DFT code", "values": {"formation energy": -1.006}, "volume_above_measured_percent": -5.0, "magnetic_order": "ferromagnetic, undecided", "vCPU_hours": 704, "longest_run": "Our DFT code, HSE06+D3 relaxation (40 atoms, 8 k-points, spin-polarised, 8 steps): 3.2 h on 32 vCPUs (Intel Xeon)"}, {"method": "PBE0", "program": "our DFT code", "values": {"formation energy": -0.944}, "volume_above_measured_percent": 3.4, "magnetic_order": "ferromagnetic, undecided", "vCPU_hours": 662, "longest_run": "Our DFT code, PBE0 relaxation (40 atoms, 9 k-points, spin-polarised, 9 steps): 4.3 h on 32 vCPUs (Intel Xeon)"}, {"method": "r²SCANh", "program": "our DFT code", "values": {"formation energy": -1.017}, "volume_above_measured_percent": 2.5, "magnetic_order": "ferromagnetic, undecided", "vCPU_hours": 462, "longest_run": "Our DFT code, r²SCANh relaxation (40 atoms, 8 k-points, spin-polarised, 6 steps): 3.1 h on 32 vCPUs (Intel Xeon)"}, {"method": "HSE06, corrected for spin–orbit coupling", "program": "our DFT code", "structure_from": "HSE06", "spin_orbit_shift_from": {"formation energy": "r²SCAN+SOC in our DFT code"}, "values": {"formation energy": -0.942}, "vCPU_hours": 18, "longest_run": "Our DFT code, r²SCAN+SOC single point with density of states (20 atoms, 48 k-points, 384-point k-mesh for the density of states): 67 min on 16 vCPUs (Intel Xeon)"}]}, "without_a_value": [{"methods": ["HSEsol in our DFT code", "B3LYP in our DFT code", "r²SCAN in ABINIT", "revTPSS in VASP", "r²SCAN-L in VASP", "OFR2 in VASP"], "why": "It gave no result. The electrons did not reach self-consistency."}, {"methods": ["r²SCAN0 in our DFT code", "LAK in VASP"], "why": "It gave no result. It was stopped before it finished."}, {"methods": ["AM05 in VASP"], "why": "It gave no result. The electrons settled in another state when the bands were calculated."}], "notes_on_the_results": {"notes_on_several_methods": [{"methods": "all", "note": "Its formation energy is from bcc Na (space group Im-3m), fcc Yb (space group Fm-3m), black P (space group Cmce; measured enthalpies usually start from red P or else from white P, which lies higher) and orthorhombic S₈ (space group Fddd)."}]}}